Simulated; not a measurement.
{"formula": "BiCO3", "space_group": "R-3m", "property": "one free layer's structure and bands, and the energy to peel it off the crystal", "method": {"name": "r²SCAN+rVV10, with HSE06 for the gap that is marked so", "program": "dft", "known_error": "In our tests its exfoliation energies lay within the wide scatter of measurements for three crystals and 35% under the one measurement for a fourth, the gaps of 11 monolayers were on average a fifth narrower than tunnelling spectra give on a substrate (which itself narrows them), and the ionisation energies of three dichalcogenides were within 0.15 eV of the usual values on a substrate, so that with the narrow gaps their affinities came out 0.4 to 0.6 eV too large, while wide-gap BN's ionisation energy was 1.5 eV too small. Those tests were all without HSE06."}, "notes": ["The layer's other figures leave out spin–orbit coupling.", "The shortest contact between the crystal's layers is C–C.", "The layer was relaxed with about 14 Å of vacuum between its images, keeping its symmetry, and wasn't tested for distortions or unstable vibrations. Its cell is converged to about 0.3% by its stress, with any steps made between relaxations in fixed cells.", "The space group and the ground state are the bulk crystal's, as are the sizes of the errors in the later notes, though their warnings about the method hold for the layer too.", "The remaining notes are on the crystal's structure and ground state.", "Without spin–orbit coupling, a wide gap in r²SCAN+rVV10 of an oxide of Bi is typically within about 10% of the measured edge of absorption.", "With spin–orbit coupling a gap in r²SCAN+rVV10 is usually too narrow, so it needn't be nearer the real one than the gap without."], "caution": "Some of these results are doubtful; see the notes after them.", "structure": {"free_layer": {"layer_group_in_its_standard_setting": "p-3m1", "cell": {"a": 5.028, "b": 5.028, "gamma": 120.0}, "columns": ["element", "x", "y", "height_Å"], "atoms": [["Bi", 0.0, 0.0, -1.539], ["Bi", 0.0, 0.0, 1.539], ["C", 0.3333, 0.6667, -1.479], ["C", 0.6667, 0.3333, 1.479], ["O", 0.0389, 0.5195, -1.486], ["O", 0.4805, 0.5195, -1.486], ["O", 0.4805, 0.9611, -1.486], ["O", 0.5195, 0.0389, 1.486], ["O", 0.5195, 0.4805, 1.486], ["O", 0.9611, 0.4805, 1.486]], "relaxed_in": "r²SCAN+rVV10"}, "bulk_crystal": {"cell": {"a": 5.049, "c": 18.066}, "sites": [["Bi", "6c", 0, 0, 0.0857], ["C", "6c", 0, 0, 0.4153], ["O", "18h", 0.1467, 0.8533, 0.4157]], "relaxed_in": "r²SCAN+rVV10", "starting_structure": "a calculated one from the Alexandria database"}}, "values": {"exfoliation_energy_meV_per_Å2": 28.2, "exfoliation_energy_meV_per_atom": 62, "layer_band_gap_eV": 2.87, "layer_gap_is_direct": null, "layer_least_direct_gap_eV": 2.93, "layer_least_direct_gap_at": "M", "layer_band_gap_hse06_eV": 3.34, "layer_band_gap_with_spin_orbit_eV": 2.29, "layer_ionisation_energy_eV": 5.64, "layer_electron_affinity_eV": 2.77, "layer_magnetic_order": "none", "layer_thickness_between_outermost_nuclei_Å": 3.08, "layer_strain_when_freed_percent": -0.4, "layer_spacing_in_the_crystal_Å": 6.02, "shortest_contact_between_layers_Å": 3.06}, "ground_state": {"method": "r²SCAN+rVV10", "program": "dft", "energy_above_hull_meV_per_atom": 63, "magnetic_order": "none"}, "notes_on_the_results": {"notes": ["The layer's gap comes out indirect, with its valence top at K and its conduction bottom at M, but by under 0.1 eV, too little for the method to settle.", "In HSE06, by the DFT code, at the same positions and without spin–orbit coupling, the layer's gap is 3.34 eV, direct or nearly so. The crystal's gap in HSE06 is 2.44 eV.", "In the DFT code's r²SCAN+rVV10, the layer's gap is 2.29 eV with spin–orbit coupling and 2.87 eV without.", "The remaining notes are on the crystal's structure and ground state.", "The crystal's relaxation began in space group C2/m with 10 atoms in the primitive cell, and ended within 0.03 Å of the higher symmetry of space group R-3m."]}, "run_times": {"this_property": ["r²SCAN+rVV10 single point, 4 runs (10 atoms): from 6 s (25 k-points, cell with vacuum) to 10 s (5×5×5 k-mesh) on 4 vCPUs (AMD EPYC), summing to 32 s.", "r²SCAN+rVV10 relaxation in a fixed cell, 3 runs (10 atoms, 25 k-points, cell with vacuum): from 10 s (5 steps) to 12 s (6 steps) on 4 vCPUs, summing to 34 s.", "r²SCAN+rVV10 single point with band energies (10 atoms, 25 k-points, bands at 50 k-points, cell with vacuum): 7 s on 16 vCPUs (AMD EPYC).", "r²SCAN+rVV10 single point with band energies, 4 runs (10 atoms, 25 k-points, cell with vacuum): from 6 s (bands at 40 k-points) to 9 s (bands at 50 k-points) on 16 vCPUs (AMD EPYC), summing to 29 s.", "r²SCAN+rVV10 single point with band energies (10 atoms, 25 k-points, bands at 21 k-points, cell with vacuum): 13 s on 4 vCPUs (AMD EPYC).", "HSE06 single point with band energies, 2 runs (10 atoms): 11 s (36 k-points, bands at 1 k-point, cell with vacuum) and 12 s (75 k-points, bands at 4 k-points) on 16 vCPUs (AMD EPYC).", "r²SCAN+rVV10 single point (10 atoms, 36 k-points, cell with vacuum): 12 s on 4 vCPUs (Intel Xeon).", "r²SCAN+rVV10+SOC single point with band energies, 2 runs (10 atoms, 36 k-points, cell with vacuum): 10 s (bands at 10 k-points) and 11 s (with a search for the band edges over many further k-points) on 16 vCPUs (AMD EPYC).", "Together these used 27 vCPU-minutes."]}}